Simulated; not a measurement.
{"material": "AlN with Mg on 16.7% of the cation sites and Si on 16.7% of the cation sites, as a (0001) film at -3% biaxial strain", "series": ["AlN with 8 Mg on cation sites and 8 X on cation sites, in a cell of 48 formula units, as a film at -3% strain: the element X changes", "AlN with n Mg on cation sites and n Si on cation sites, in a cell of 48 formula units, as a film at -3% strain: the number n changes", "AlN with 8 Mg on cation sites and 8 Si on cation sites, in a cell of 48 formula units, as a film: the strain changes", "AlN with 8 X on cation sites and 8 Si on cation sites, in a cell of 48 formula units, as a film at -3% strain: the element X changes"], "method": "Plane-wave PAW DFT in our DFT code, with static nuclei, in a neutral periodic cell of 48 formula units, Al32Mg8Si8N48. Structures were searched with the learned potential PET-MAD, which also proposed the steps, and relaxed on r²SCAN+rVV10's forces at the k-point (¼, ¼, ¼). Values in r²SCAN, PBEsol and LDA are each relaxed again in that functional, on its own lattice, and HSE06's are single points on the r²SCAN+rVV10 structures. Energies, gaps and charges are taken on four k-points that include Γ, after a search for lower electronic states, which also tries spin in the main method, and in the others if the gap is narrow. A gap is between the last filled and the first empty level there, a defect's included. The smooth cutoff is centred at 570 eV, or 510 eV in HSE06. The film is a bulk cell with no surfaces, whose plane is held at this strain from the same composition's stress-free wurtzite phase (positive is tensile). Its height is free. The cations are in one fixed quasi-random arrangement. Coordinations are Hoppe's effective ones, with their weighted bond lengths. The layered structure is the wurtzite's own cell, relaxed with each column's mean buckling held at zero, so it needn't be a minimum. Two cells' levels are lined up by the mean electrostatic potential at their N atoms. There is no vibrational, surface or interface energy.", "known_errors": ["The checks against measurements give mean differences, for r²SCAN+rVV10 unless another method is named. Our marks were set beforehand. A value's is in brackets, and changes between compositions or stresses have to be within 50% of their size, with 80% going the right way.", "The lattice constant a, against AlScN and GaScN films: 0.8% off on 13 values (mark 1%); the changes are 31% off; 9 of 9 go the right way. This met our marks.", "The ratio c/a, against AlScN, AlBN, GaScN and ZnMgO films: 0.9% off on 20 values (mark 1.5%); the changes are 33% off; 12 of 12 go the right way. This met our marks.", "The HSE06 gap, against AlScN, AlBN, AlYN and ZnMgO films: 12% off on 13 values (mark 10%); the changes are 39% off; 7 of 8 go the right way. This missed our marks.", "The dopant's share past which rock salt is lower than wurtzite, against where it first appears in films: 33% off on 4 values (mark 25%). This missed our marks. It's 49% against 35 to 40% in AlScN, 37% against 58% in ZnMgO, and 19% against 30% in AlCrN.", "Other dopants weren't checked, nor the effects of vacancies or strain.", "VASP's r²SCAN+rVV10 differs by 1% on 7 energies (of 339 meV per formula unit on average).", "In undoped crystals, on 33 energies (of 350 meV per formula unit on average), the differences from the RPA are 3% for r²SCAN+rVV10, 5% for r²SCAN, 9% for PBEsol, 6% for LDA and 4% for HSE06.", "A doped cell's stress-free phases are searched twice, the second time harder. So a lower form may remain.", "Another quasi-random arrangement of the dopants changed 36 energies between phases by 5% on average, and 27 meV per formula unit at most."], "energy_over_the_wurtzite_phase_meV_per_formula_unit": {"layered hexagonal (held flat)": {"r²SCAN+rVV10": 646.0, "r²SCAN": 638.8, "PBEsol": 614.9, "LDA": 633.5, "HSE06": 642.6, "methods_agree_on_the_sign": "yes"}}, "lowest_of_these": {"r²SCAN+rVV10": "wurtzite", "r²SCAN": "wurtzite", "PBEsol": "wurtzite", "LDA": "wurtzite", "HSE06": "wurtzite"}, "changes": {"from": "AlN with Mg on 16.7% of the cation sites and Si on 16.7% of the cation sites, as a (0001) film at 0% biaxial strain", "the layered hexagonal (held flat) phase's energy over the wurtzite phase's, in meV per formula unit": {"r²SCAN+rVV10": 212.3, "r²SCAN": 199.9, "PBEsol": 219.5, "LDA": 232.5, "HSE06": 210.2, "methods_agree_on_the_sign": "yes"}, "the wurtzite phase's gap, in eV": {"r²SCAN+rVV10": 0.15, "r²SCAN": 0.16, "PBEsol": 0.12, "LDA": 0.1, "HSE06": 0.16, "methods_agree_on_the_sign": "yes"}, "the wurtzite phase's last filled and first empty levels, in eV": {"HSE06": [0.04, 0.21]}}, "phases": {"wurtzite": {"search": "PET-MAD relaxed 17 starts, of which 17 kept this phase, and r²SCAN+rVV10 refined 1.", "r²SCAN+rVV10": {"a_A": 3.023, "c_A": 5.068, "c_over_a": 1.677, "mean_u": 0.3736, "least_and_most_buckling_of_a_column_A": [0.51, 0.75], "volume_per_cation_site_A3": 20.05, "by_element": {"Al": {"coordination": 3.9, "bond_A": 1.857, "bader_charge_e": 2.5}, "Mg": {"coordination": 3.9, "bond_A": 1.993, "bader_charge_e": 1.69}, "Si": {"coordination": 3.9, "bond_A": 1.749, "bader_charge_e": 3.17}, "N": {"coordination": 3.7, "bond_A": 1.845, "bader_charge_e": -2.48}}, "mean_stress_in_the_plane_GPa": -15.1}, "r²SCAN": {"a_A": 3.027, "c_A": 5.074}, "PBEsol": {"a_A": 3.032, "c_A": 5.084}, "LDA": {"a_A": 3.007, "c_A": 5.044}, "gap_eV": {"r²SCAN+rVV10": 3.64, "r²SCAN": 3.65, "PBEsol": 2.95, "LDA": 3.17, "HSE06": 4.46}}, "layered hexagonal (held flat)": {"r²SCAN+rVV10": {"a_A": 3.023, "c_A": 4.921, "c_over_a": 1.628, "mean_u": 0.5, "least_and_most_buckling_of_a_column_A": [0.0, 0.0], "volume_per_cation_site_A3": 19.47, "by_element": {"Al": {"coordination": 3.3, "bond_A": 1.778, "bader_charge_e": 2.51}, "Mg": {"coordination": 3.5, "bond_A": 1.918, "bader_charge_e": 1.69}, "Si": {"coordination": 3.3, "bond_A": 1.673, "bader_charge_e": 3.17}, "N": {"coordination": 3.3, "bond_A": 1.769, "bader_charge_e": -2.48}}, "mean_stress_in_the_plane_GPa": -41.4}, "r²SCAN": {"a_A": 3.027, "c_A": 5.018}, "PBEsol": {"a_A": 3.032, "c_A": 4.829}, "LDA": {"a_A": 3.007, "c_A": 4.752}, "gap_eV": {"r²SCAN+rVV10": 3.28, "r²SCAN": 3.12, "PBEsol": 2.83, "LDA": 3.13, "HSE06": 4.02}, "last_filled_and_first_empty_levels'_shifts_from_the_wurtzite_phase_eV": {"HSE06": [0.34, -0.09]}}}, "r²SCAN+rVV10_structure_of_the_wurtzite_phase": {"cell_A": [[9.068, 0.0, 0.0], [0.0, 10.471, 0.0], [0.0, 0.0, 10.136]], "fractional_positions": {"Al": "0.9978 0.9958 0.9979; 0.1691 0.2480 0.0020; 0.0022 0.1638 0.2494; 0.0012 0.9988 0.5012; 0.1696 0.2503 0.5028; 0.0019 0.1658 0.7486; 0.1671 0.4165 0.7442; 0.9953 0.6665 0.2505; 0.1673 0.9173 0.2494; 0.0017 0.5002 0.5058; 0.9996 0.6675 0.7478; 0.1648 0.9137 0.7476; 0.3314 0.1634 0.2468; 0.4972 0.4173 0.2514; 0.4972 0.2503 0.5010; 0.3315 0.5004 0.0060; 0.5012 0.7474 0.9950; 0.5031 0.9201 0.2536; 0.5030 0.7532 0.5001; 0.5025 0.9136 0.7497; 0.8369 0.2503 0.9973; 0.6656 0.1674 0.2505; 0.6648 0.0027 0.5008; 0.8350 0.2475 0.5008; 0.6636 0.1697 0.7467; 0.8348 0.4164 0.7475; 0.6681 0.4988 0.0005; 0.8291 0.9190 0.2556; 0.6662 0.4993 0.5015; 0.8322 0.7535 0.5033; 0.6685 0.6664 0.7485; 0.8334 0.9204 0.7497", "Mg": "0.1649 0.4128 0.2524; 0.3355 0.9973 0.9938; 0.3343 0.0006 0.5027; 0.3372 0.1655 0.7505; 0.5018 0.4179 0.7502; 0.3355 0.6730 0.7485; 0.6649 0.0035 0.9964; 0.8278 0.7537 0.9973", "Si": "0.0015 0.4992 0.9985; 0.1691 0.7451 0.9985; 0.1593 0.7505 0.4987; 0.4995 0.2546 0.0018; 0.3344 0.6643 0.2488; 0.3282 0.4974 0.5038; 0.8348 0.4172 0.2485; 0.6683 0.6660 0.2561", "N": "0.9975 0.9952 0.1871; 0.1641 0.2406 0.1825; 0.0018 0.1663 0.4349; 0.1711 0.4236 0.4483; 0.0019 0.0011 0.6844; 0.1573 0.2547 0.6849; 0.0033 0.1659 0.9374; 0.1590 0.4211 0.9436; 0.9819 0.5020 0.1760; 0.1735 0.7414 0.1828; 0.0050 0.6664 0.4370; 0.1560 0.8990 0.4321; 0.9990 0.5018 0.6893; 0.1544 0.7509 0.6675; 0.0167 0.6556 0.9430; 0.1547 0.8948 0.9384; 0.3342 0.9942 0.1969; 0.5022 0.2541 0.1809; 0.3329 0.1791 0.4284; 0.4898 0.4277 0.4373; 0.3315 0.9862 0.6987; 0.5098 0.2488 0.6757; 0.3442 0.1835 0.9502; 0.4984 0.4145 0.9577; 0.3401 0.5126 0.1915; 0.5019 0.7378 0.1980; 0.3219 0.6637 0.4305; 0.5108 0.9106 0.4329; 0.3250 0.5006 0.6703; 0.5141 0.7503 0.6766; 0.3245 0.6665 0.9521; 0.5036 0.9020 0.9301; 0.6680 0.0031 0.1961; 0.8333 0.2621 0.1887; 0.6675 0.1727 0.4334; 0.8374 0.4186 0.4231; 0.6686 0.0031 0.6857; 0.8357 0.2512 0.6867; 0.6596 0.1898 0.9376; 0.8448 0.4227 0.9405; 0.6750 0.5036 0.1975; 0.8216 0.7460 0.2029; 0.6678 0.6632 0.4278; 0.8339 0.9178 0.4406; 0.6814 0.5048 0.6796; 0.8357 0.7509 0.6879; 0.6565 0.6549 0.9331; 0.8412 0.9236 0.9270"}}, "run_times": ["one phase's search with PET-MAD, and its r²SCAN+rVV10 relaxations in our DFT code, 2 runs (96 atoms): 197 to 294 s each on 4 vCPUs (AMD EPYC).", "one phase's r²SCAN+rVV10 relaxations in our DFT code as a clamped film, with starts and steps from PET-MAD (96 atoms): 134 s on 8 vCPUs (AMD EPYC).", "one route's r²SCAN+rVV10 relaxations and elastic bands in our DFT code, with starts and steps from PET-MAD (96 atoms): 704 s on 8 vCPUs (AMD EPYC 9755).", "r²SCAN+rVV10 single points in our DFT code, with a search for lower electronic states and Bader charges (96 atoms): 253 s on 8 vCPUs (AMD EPYC 9755).", "the phases, bands and saddle relaxed again in r²SCAN, in our DFT code, with steps from PET-MAD (96 atoms): 622 s on 8 vCPUs (AMD EPYC 9755).", "r²SCAN single points in our DFT code, with a search for lower electronic states (96 atoms): 62 s on 8 vCPUs (AMD EPYC 9755).", "the phases, bands and saddle relaxed again in PBEsol, in our DFT code, with steps from PET-MAD (96 atoms): 445 s on 8 vCPUs (AMD EPYC 9755).", "PBEsol single points in our DFT code, with a search for lower electronic states (96 atoms): 59 s on 8 vCPUs (AMD EPYC 9755).", "the phases, bands and saddle relaxed again in LDA, in our DFT code, with steps from PET-MAD (96 atoms): 486 s on 8 vCPUs (AMD EPYC 9755).", "LDA single points in our DFT code, with a search for lower electronic states (96 atoms): 48 s on 8 vCPUs (AMD EPYC 9755).", "HSE06 single points in our DFT code, with a search for lower electronic states (96 atoms): 24 s on one H100."]}